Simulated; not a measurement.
{"conductor": "Os (hcp)", "space_group": "P6_3/mmc (194)", "shape": "a free-standing wire along [10-10]", "atoms_in_the_bare_cut's_repeat": "Os36", "nominal_diameter_nm_at_r²SCAN's_lattice": 1.16, "series": ["The wires of Os (hcp) along [10-10]", "Conductors' bare wires of about 1.25 nm in diameter"], "about": "The ballistic conductance counts the channels that are open along the current, with the atoms at rest. It's the most that this perfect periodic structure could pass, with ideal contacts, and isn't a resistivity: a real line conducts far less once it's longer than a mean free path, and roughness can scatter its surface's states most.", "method": "Plane-wave PAW DFT in VASP, in r²SCAN, PBEsol, RPBE and PBEsol+SOC, at 450 eV, with the datasets Os, about 11 Å of vacuum and no dipole correction. The structure is r²SCAN's, and in PBEsol and RPBE it's scaled evenly to that method's own bulk volume, without being relaxed again. PBEsol+SOC adds spin–orbit coupling to PBEsol's converged potential, without further self-consistency. The self-consistent run, which gives the work function, has a Gaussian smearing of 0.06 eV, and k-points that span 60 Å or more. In its fixed potential we took the bands and their slopes at 42 k-points in r²SCAN, on a mesh that is 3 times as fine near the Fermi level. Our own script then continued each level linearly across its cell of that mesh, found the chemical potential at 300 K, and averaged the number of open channels over the electrons' energies. The bulk's values are calculated likewise, along the same direction. The nominal diameter and cross-section are those of a cylinder that holds the conductor's atoms at the bulk's mean volume for an atom. The excess energy is at 0 K, over as much of the bulk crystal as its atoms make. 1 fΩ m² is 10⁻¹⁵ Ω m², and one quantum is 77.5 µS.", "structure_found_by": "Of the round cuts of about this diameter through the crystal, we took the one that breaks the fewest bonds for its girth, by a count of bonds and not by DFT. It keeps r²SCAN's bulk lattice along its axis, in the shortest repeat. PBEsol relaxed all its atoms, both as cut and from a shaken start with no symmetry. The shaken one ended no lower, to within 10 meV, so r²SCAN then relaxed the other. Longer repeats and other packings weren't searched, so it needn't be the lowest form, and a real wire might reconstruct or break up. r²SCAN's relaxation has 0.1 eV of smearing, and k-points that span 40 Å or more. With those it also tried a start with parallel moments and one with mixed signs. The cell is 0.087 eV lower with moments, so it was relaxed again with them, and the other methods start from those. Each method's final run also started from larger moments, whose state is taken, with no further relaxation, if it's over 3 meV lower. Another magnetic order may be lower still.", "tests": "Our sums gave free electrons' exact conductance within 1% in one, two and three dimensions, but they can miscount at a node or a small gap, usually upwards, unless the mesh there is very fine. Several metals' bulk conductances are within about 1% of those that a second code, our DFT code, gave by another method, and CoSi's and CuAl2's within 3%. A finer mesh moved most tested bulks' by at most about 1%. In six wires, of Cu, Ru, Mo, NiAl, CoSi and NbAs, a cutoff of 600 eV, 5 Å more vacuum or denser k-points in the self-consistent run moved r²SCAN's conductance by at most 1.3%, its excess energy by 0.2% and its work function by 0.09 eV (2%). Two other settings matter more. ", "lab_check": "The conductance hasn't been checked against measurements. The work functions missed our check, on 24 clean faces of ten elements, in films of 1.5 nm or more, against Derry, Kern and Worth's recommended values (as arXiv:1902.07811 quotes them). On average r²SCAN's were 0.28 eV (5.9%) off, PBEsol's 0.20 eV (4.2%) and RPBE's 0.41 eV (8.7%), mostly too low, where our mark was 5%. Their changes between faces were 38 to 43% off, against a mark of 35%, though about 89% had the right sign.", "doubts": ["Some of these results are doubtful; see the notes after them."], "results": {"r²SCAN": {"ballistic_conductance_along": {"[10-10]": {"in_quanta_of_2e2_over_h": 7.2, "per_area_of_the_cross_section_per_fOhm_m2": 0.523, "the_bulk's_per_fOhm_m2": 1.12, "over_the_bulk's": 0.466, "quanta_with_the_chemical_potential_shifted_by_eV": {"-0.2": 7.48, "-0.1": 6.17, "+0.1": 7.74, "+0.2": 7.25}, "percent_in_the_up_spin": 59, "conductivity_over_the_bulk's_if_all_states_had_one_lifetime": 0.155}}, "density_of_states_at_the_chemical_potential_per_eV_and_atom_of_the_conductor": 0.712, "the_bulk's_density_of_states": 0.577, "work_function_eV": 4.78, "excess_energy_eV_per_atom": 1.219, "excess_energy_per_nominal_surface_J_m2": 4.05, "moments_in_the_atoms'_spheres_muB": {"least": -0.05, "most": 0.68, "sum": 4.84}}, "PBEsol": {"lengths_scaled_by": 0.9967, "ballistic_conductance_along": {"[10-10]": {"in_quanta_of_2e2_over_h": 9.45, "per_area_of_the_cross_section_per_fOhm_m2": 0.692, "the_bulk's_per_fOhm_m2": 1.14, "over_the_bulk's": 0.609, "quanta_with_the_chemical_potential_shifted_by_eV": {"-0.2": 6.99, "-0.1": 7.73, "+0.1": 10.1, "+0.2": 8.73}, "conductivity_over_the_bulk's_if_all_states_had_one_lifetime": 0.164}}, "density_of_states_at_the_chemical_potential_per_eV_and_atom_of_the_conductor": 1.34, "the_bulk's_density_of_states": 0.59, "work_function_eV": 4.87, "excess_energy_eV_per_atom": 1.276, "excess_energy_per_nominal_surface_J_m2": 4.27, "moments_in_the_atoms'_spheres_muB": "none"}, "RPBE": {"lengths_scaled_by": 1.0085, "ballistic_conductance_along": {"[10-10]": {"in_quanta_of_2e2_over_h": 8.77, "per_area_of_the_cross_section_per_fOhm_m2": 0.627, "the_bulk's_per_fOhm_m2": 1.12, "over_the_bulk's": 0.561, "quanta_with_the_chemical_potential_shifted_by_eV": {"-0.2": 7.3, "-0.1": 7.98, "+0.1": 8.95, "+0.2": 9.12}, "percent_in_the_up_spin": 53, "conductivity_over_the_bulk's_if_all_states_had_one_lifetime": 0.156}}, "density_of_states_at_the_chemical_potential_per_eV_and_atom_of_the_conductor": 1.25, "the_bulk's_density_of_states": 0.629, "work_function_eV": 4.64, "excess_energy_eV_per_atom": 1.078, "excess_energy_per_nominal_surface_J_m2": 3.52, "moments_in_the_atoms'_spheres_muB": {"least": 0.0, "most": 0.24, "sum": 1.78}}, "PBEsol+SOC": {"lengths_scaled_by": 0.9967, "ballistic_conductance_along": {"[10-10]": {"in_quanta_of_2e2_over_h": 5.51, "per_area_of_the_cross_section_per_fOhm_m2": 0.403, "the_bulk's_per_fOhm_m2": 1.09, "over_the_bulk's": 0.369, "quanta_with_the_chemical_potential_shifted_by_eV": {"-0.2": 5.38, "-0.1": 5.9, "+0.1": 5.67, "+0.2": 6.72}, "conductivity_over_the_bulk's_if_all_states_had_one_lifetime": 0.0643}}, "density_of_states_at_the_chemical_potential_per_eV_and_atom_of_the_conductor": 1.3, "the_bulk's_density_of_states": 0.603}}, "agreement_on_the_conductance_per_area": {"[10-10]": {"range_across_methods_as_percent_of_their_mean": 51, "it_is": "below the bulk's in every method"}}, "inside_the_wire": {"about": "In r²SCAN. The shares of the conductance along [10-10] weigh each state by its projections on the atoms' spheres, which favour d orbitals.", "a_bond_joins_atoms_of_the_ideal_cut_within_A": 3.21, "percent_of_the_bulk's_bonds_lost": 22, "mean_change_in_a_bond's_length_percent": -1.6, "widest_distance_across_between_nuclei_A": 10.6, "percent_of_atoms_that_lost_a_bond": 67, "percent_of_the_conductance_on_those": 74}, "structure_in_r²SCAN": {"repeat_A": [[4.7467, 0.0, 0.0]], "currents'_directions": {"[10-10]": [1.0, 0.0, 0.0]}, "atoms_A": [["Os", 1.581, 4.837, 9.526], ["Os", 3.955, 6.163, 9.526], ["Os", 3.934, 3.39, 9.526], ["Os", 3.167, 4.793, 7.373], ["Os", 3.167, 4.793, 11.68], ["Os", 0.794, 6.207, 7.373], ["Os", 0.794, 6.207, 11.68], ["Os", 1.561, 7.61, 9.526], ["Os", 0.788, 3.497, 7.386], ["Os", 0.788, 3.497, 11.666], ["Os", 1.628, 2.076, 9.526], ["Os", 3.161, 7.503, 7.386], ["Os", 3.161, 7.503, 11.666], ["Os", 3.158, 2.007, 7.331], ["Os", 3.158, 2.008, 11.721], ["Os", 4.002, 8.924, 9.526], ["Os", 1.6, 4.874, 5.304], ["Os", 1.6, 4.874, 13.749], ["Os", 0.784, 8.992, 7.331], ["Os", 0.784, 8.993, 11.721], ["Os", 3.973, 6.126, 5.304], ["Os", 3.973, 6.126, 13.749], ["Os", 3.959, 0.771, 9.526], ["Os", 3.927, 3.464, 5.293], ["Os", 3.927, 3.464, 13.76], ["Os", 1.553, 7.536, 5.293], ["Os", 1.553, 7.536, 13.76], ["Os", 0.747, 0.911, 7.455], ["Os", 0.747, 0.911, 11.597], ["Os", 1.586, 10.229, 9.526], ["Os", 1.632, 2.312, 5.318], ["Os", 1.632, 2.312, 13.734], ["Os", 3.12, 10.089, 7.455], ["Os", 3.12, 10.089, 11.597], ["Os", 4.005, 8.688, 5.318], ["Os", 4.005, 8.688, 13.734]], "their_moments_muB": [0.01, 0.01, 0.0, -0.01, -0.01, -0.01, -0.01, 0.0, 0.02, 0.02, 0.01, 0.02, 0.02, -0.03, -0.03, 0.01, 0.07, 0.07, -0.03, -0.03, 0.07, 0.07, 0.65, -0.05, -0.05, -0.05, -0.05, 0.59, 0.59, 0.65, 0.25, 0.25, 0.59, 0.59, 0.25, 0.25]}, "notes_on_the_results": {"doubts": ["It has moments in r²SCAN, unlike the bulk in these runs. r²SCAN tends to overestimate a metal's moments, so they may be too large or spurious.", "The methods differ by over half on the largest moment, which is part of their spread."]}, "run_times": ["r²SCAN relaxation of a bulk crystal, in VASP, 2 runs (2 atoms): 18 to 80 s each on 16 vCPUs (AMD EPYC, Intel Xeon).", "r²SCAN bands of a bulk crystal, in VASP (2 atoms): 145 s on 16 vCPUs (AMD EPYC).", "PBEsol relaxation of a bulk crystal, in VASP, 2 runs (2 atoms): 9 to 31 s each on 16 vCPUs (AMD EPYC, Intel Xeon).", "PBEsol bands of a bulk crystal, in VASP (2 atoms): 44 s on 16 vCPUs (Intel Xeon).", "RPBE relaxation of a bulk crystal, in VASP, 2 runs (2 atoms): 13 to 30 s each on 16 vCPUs (AMD EPYC, Intel Xeon).", "RPBE bands of a bulk crystal, in VASP (2 atoms): 77 s on 16 vCPUs (AMD EPYC).", "PBEsol bands with spin–orbit coupling of a bulk crystal, in VASP (2 atoms): 180 s on 16 vCPUs (Intel Xeon).", "PBEsol relaxation of a wire, in VASP, 2 runs (36 atoms): 736 to 2,567 s each on 32 vCPUs (Intel Xeon).", "r²SCAN relaxation of a wire, in VASP, 2 runs (36 atoms): 2,356 to 4,364 s each on 32 vCPUs (Intel Xeon).", "r²SCAN single point of a wire, in VASP, 3 runs (36 atoms): 1,896 to 2,887 s each on 32 vCPUs (AMD EPYC, Intel Xeon).", "r²SCAN bands of a wire, in VASP (36 atoms): 11,197 s on 32 vCPUs (AMD EPYC).", "r²SCAN single point of a bulk crystal, in VASP (2 atoms): 87 s on 16 vCPUs (AMD EPYC).", "PBEsol bands of a wire, in VASP (36 atoms): 4,478 s on 32 vCPUs (Intel Xeon).", "PBEsol single point of a wire, in VASP (36 atoms): 787 s on 32 vCPUs (AMD EPYC).", "PBEsol single point of a bulk crystal, in VASP (2 atoms): 47 s on 16 vCPUs (Intel Xeon).", "RPBE bands of a wire, in VASP (36 atoms): 4,979 s on 32 vCPUs (Intel Xeon).", "RPBE single point of a wire, in VASP (36 atoms): 1,155 s on 32 vCPUs (AMD EPYC).", "RPBE single point of a bulk crystal, in VASP (2 atoms): 27 s on 16 vCPUs (AMD EPYC).", "PBEsol bands with spin–orbit coupling of a wire, in VASP (36 atoms): 9,375 s on 32 vCPUs (Intel Xeon)."]}